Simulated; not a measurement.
{"material": "amorphous SiO₂/largely crystalline HfO₂ with an oxide layer of 50% C and 50% Gd", "family": "dipole layers between amorphous silica and largely crystalline hafnia", "design": {"dopant": "Gd", "codopant": "C", "share": 50}, "added_cations_1e14_per_cm2": {"C": 3.63, "Gd": 3.63}, "method": "Learned potentials made this structure. NEP89 quenched the two films, and PET-MAD relaxed them, and then, with every mass set to 25 u, melted the middle of the stack at 5000 K, held it at 3200 K for 4.5 ps, cooled it to 1400 K in 9 ps and then to 100 K, and relaxed it. r²SCAN in VASP at 420 eV (PAW, Γ point, dipole correction) then relaxed it for up to 12 steps, towards 0.12 eV/Å. Atoms tagged 0 stayed where the potentials put them, and those tagged 2 moved as one body. A threshold shift is the vacuum step of a blank, which is the same stack with a layer of HfO₂, less this stack's. The learned potential is poor for open 4f shells, so it melted Y in place of Gd, and only the DFT relaxation tells the two apart. There Gd is trivalent, with its 4f electrons held in the core, so their levels are left out of the gap. In trials with C alone, no chain of bonds joined the silica to the hafnia in 12 of 16 cells. The shift of such a cell is that of two separate faces with the oxide between them, and not of a bonded gate stack. About half of the carbon was free CO₂. Our DFT code has no PAW file of Eu, Gd or Yb with 4f in the core, so VASP calculated these cells. The undoped ones are our DFT code's.", "check_against_measurements": "This method missed its check: for six elements, differences between mean shifts were 0.32 V off, where 0.25 was allowed and predicting no change gives 0.44. That supports a large change's direction, and not its size. The other quantities are unchecked. No measured shift was compared for C. Measured with Gd alone, in other stacks: about −0.35 V from a cap of unknown dose, though +0.11 V without the gate's silicon overlayer (Caraveo-Frescas et al., Applied Physics Letters, 2012).", "limits": "There is no silicon channel, gate metal or fixed charge, and the layer was put at the interface by hand. The potentials have no explicit long-range electrostatics. PET-MAD's energies favour large dipoles more than r²SCAN's do, so it probably exaggerates differences between layers. The slab's free faces can set its gap. The melt's height is fixed by an assumed volume for each oxide, which the added thickness mostly repeats.", "note": "This is one small glass. Its step scatters from glass to glass by 0.6 to 1.2 V, depending on the layer, so only the mean of many is a prediction. A state's shares are of its weight inside VASP's PAW spheres, and another division would give other shares.", "zero_of_the_shifts": "The blank only adds HfO₂ to HfO₂, which should shift nothing, yet its vacuum step lies 0.26 ± 0.05 V from that of the stack with no layer, for an unknown cause. So the zero of these shifts is unsure by about that much, and those from the blank were mostly more negative than the measured ones.", "threshold_shift_of_all_cells_V": {"mean": -0.53, "standard_error": 0.09, "cells": 125, "mean_from_the_stack_with_no_layer": -0.276}, "r2SCAN": {"vacuum_step_hafnia_less_silica_eV": -1.163, "slab_gap_eV": 4.447, "highest_filled_state_shares": {"O": 0.94, "Si": 0.0, "Hf": 0.06, "Gd": 0.0, "C": 0.0}, "lowest_empty_state_shares": {"O": 0.13, "Si": 0.0, "Hf": 0.87, "Gd": 0.0, "C": 0.0}, "threshold_shift_V": -0.477, "largest_force_left_eV_per_angstrom": 0.205, "dopants": {"C": {"effective_coordination_number": 2.71, "oxygen_bond_angstrom": 1.255, "share_of_its_oxygens_on_Si": 0.0, "share_of_its_oxygens_on_Hf": 0.27}, "Gd": {"effective_coordination_number": 5.31, "oxygen_bond_angstrom": 2.272, "share_of_its_oxygens_on_Si": 0.25, "share_of_its_oxygens_on_Hf": 0.5}}, "Si_O_Si_bridges": 45, "oxygens_on_one_Si": 6, "O_O_bonds": 0}, "HSE06_on_that_structure": {"slab_gap_eV": 5.478}, "structure_from_the_learned_potentials": {"cell_angstrom": [10.5, 10.5, 30.0], "elements": "O O Si O Si O Si O O O O Si O Si O O Si O O O O O O Si O O O O Si O O O Si Si Si O O Si O O Si O Si O O Si Si O O Si O Si Si O Si Si O O O O O O O O O O O Si O O Si Si O O Hf Hf O O O Hf Hf O O O O Hf Hf O Hf O Hf Hf O O O O O O O Hf Hf O O O O O O O O O Hf Hf O O O Hf Hf O O Hf O Hf O O O O Hf O Hf Hf O Hf Hf O O O O O Hf O Hf O O O Gd Gd O O C O O O O O Gd C O O Gd C O O C O O O", "tags": "0000110011101101010100000011000010000101101100111010111101000110010010101112212211121221222121112122111121111221121212222122211122211222121212211111111111111111111111", "positions_angstrom": [[2.664, 7.051, 7.534], [5.564, 3.476, 8.006], [6.219, 0.589, 7.036], [2.446, 10.055, 8.946], [4.188, 4.147, 11.839], [8.108, 10.088, 10.378], [6.163, 3.412, 6.505], [1.375, 8.033, 5.501], [1.946, 1.272, 19.576], [6.61, 6.591, 10.109], [9.86, 8.385, 11.76], [8.824, 4.387, 7.323], [4.732, 5.666, 11.874], [6.214, 1.988, 12.372], [7.292, 1.156, 8.148], [0.541, 5.719, 11.456], [5.41, 6.345, 6.012], [4.048, 7.14, 9.855], [6.736, 7.254, 5.702], [0.193, 10.219, 10.11], [0.376, 8.959, 7.753], [8.032, 5.595, 8.003], [9.531, 3.603, 8.564], [0.558, 3.048, 8.586], [3.46, 4.846, 8.584], [6.916, 9.828, 6.301], [5.164, 3.218, 12.749], [6.301, 1.508, 10.761], [0.179, 8.973, 6.155], [4.008, 6.889, 5.318], [3.392, 2.081, 8.606], [5.607, 4.732, 5.688], [1.033, 4.13, 11.481], [7.649, 8.38, 6.493], [3.836, 6.4, 8.461], [9.908, 4.815, 6.183], [5.872, 1.86, 6.039], [9.531, 9.902, 11.189], [5.21, 6.528, 7.61], [1.174, 7.825, 9.976], [9.148, 2.168, 11.897], [7.77, 8.082, 8.104], [5.242, 6.947, 10.965], [9.218, 6.748, 9.899], [9.162, 8.438, 5.856], [3.307, 0.58, 7.983], [7.834, 6.78, 9.072], [9.628, 0.616, 12.343], [10.35, 3.234, 12.247], [0.934, 4.253, 6.077], [2.544, 4.102, 12.137], [4.21, 3.451, 8.869], [7.554, 1.053, 9.808], [5.753, 0.8, 13.296], [1.08, 9.246, 9.169], [5.853, 8.899, 16.886], [0.987, 2.714, 5.456], [4.487, 3.474, 10.423], [1.383, 4.032, 7.607], [1.86, 5.415, 5.444], [4.829, 0.07, 7.732], [1.148, 3.322, 10.065], [8.787, 2.032, 10.317], [2.594, 0.757, 6.528], [7.766, 3.491, 6.524], [7.776, 2.52, 12.693], [0.278, 0.039, 5.648], [2.464, 6.873, 5.914], [5.396, 8.218, 11.871], [0.528, 1.597, 7.837], [10.464, 7.133, 10.821], [1.073, 1.298, 6.307], [4.872, 6.953, 21.028], [1.786, 6.35, 14.703], [8.735, 5.101, 20.433], [2.455, 8.665, 24.262], [0.985, 8.668, 22.868], [10.073, 1.901, 18.988], [8.956, 8.676, 22.661], [2.457, 1.663, 24.261], [5.263, 8.756, 20.203], [1.674, 8.832, 18.955], [5.188, 8.293, 15.595], [1.31, 10.416, 24.682], [7.485, 1.485, 19.007], [2.456, 5.161, 24.259], [10.373, 3.414, 23.146], [1.264, 3.705, 17.402], [7.71, 5.166, 24.246], [3.754, 6.914, 24.631], [5.119, 6.915, 23.156], [8.777, 1.791, 20.536], [3.753, 10.414, 24.637], [5.065, 4.945, 18.913], [9.054, 2.572, 16.326], [7.925, 4.572, 18.522], [8.956, 1.665, 22.664], [10.266, 6.935, 20.933], [0.988, 5.164, 22.863], [5.117, 10.415, 23.158], [1.016, 3.27, 19.471], [7.658, 6.748, 20.456], [9.64, 8.605, 18.937], [2.409, 6.046, 19.514], [3.702, 8.669, 22.676], [7.415, 8.36, 17.066], [8.244, 0.361, 15.063], [10.159, 3.35, 21.041], [10.331, 6.768, 17.181], [6.231, 8.666, 22.862], [5.12, 3.414, 23.155], [7.64, 1.34, 17.022], [7.587, 3.442, 20.742], [6.234, 1.663, 22.869], [4.594, 2.007, 18.787], [10.375, 6.916, 23.144], [8.629, 8.434, 20.645], [9.006, 6.918, 24.614], [6.563, 10.413, 24.68], [7.708, 8.667, 24.247], [8.959, 5.167, 22.661], [0.8, 7.032, 19.132], [1.309, 3.415, 24.682], [9.005, 10.418, 24.624], [3.706, 1.662, 22.675], [9.923, 10.433, 20.832], [6.232, 3.4, 19.069], [7.055, 9.501, 20.285], [7.711, 1.664, 24.252], [10.371, 10.418, 23.149], [3.754, 3.411, 24.631], [0.498, 10.412, 19.025], [3.698, 1.753, 20.53], [6.234, 5.166, 22.861], [6.564, 3.419, 24.677], [1.312, 6.913, 24.677], [10.38, 5.003, 19.128], [9.004, 3.417, 24.617], [9.321, 8.464, 16.904], [3.705, 5.161, 22.675], [3.92, 5.216, 20.459], [0.987, 1.666, 22.867], [6.565, 6.917, 24.675], [4.607, 10.47, 20.977], [10.419, 1.152, 15.325], [5.174, 9.297, 13.666], [9.4, 8.98, 14.899], [9.939, 10.417, 17.203], [2.42, 0.161, 15.35], [5.046, 8.661, 18.283], [2.554, 3.551, 20.627], [6.305, 2.759, 16.966], [3.666, 0.117, 15.081], [1.525, 10.228, 14.575], [9.538, 4.56, 17.118], [8.303, 9.638, 14.572], [3.07, 3.399, 16.119], [1.013, 3.2, 15.264], [4.386, 1.676, 16.656], [1.824, 3.423, 16.216], [2.071, 0.776, 16.465], [7.444, 9.121, 13.871], [2.385, 7.136, 14.108], [6.021, 0.058, 16.744], [2.977, 7.926, 13.495], [5.014, 3.344, 20.997]]}, "structure_after_r2SCAN": {"cell_angstrom": [10.5, 10.5, 30.0], "elements": "O O Si O Si O Si O O O O Si O Si O O Si O O O O O O Si O O O O Si O O O Si Si Si O O Si O O Si O Si O O Si Si O O Si O Si Si O Si Si O O O O O O O O O O O Si O O Si Si O O Hf Hf O O O Hf Hf O O O O Hf Hf O Hf O Hf Hf O O O O O O O Hf Hf O O O O O O O O O Hf Hf O O O Hf Hf O O Hf O Hf O O O O Hf O Hf Hf O Hf Hf O O O O O Hf O Hf O O O Gd Gd O O C O O O O O Gd C O O Gd C O O C O O O", "tags": "0000110011101101010100000011000010000101101100111010111101000110010010101112212211121221222121112122111121111221121212222122211122211222121212211111111111111111111111", "positions_angstrom": [[2.664, 7.051, 7.534], [5.564, 3.476, 8.006], [6.219, 0.589, 7.036], [2.446, 10.055, 8.946], [4.234, 4.104, 11.845], [8.141, 10.078, 10.387], [6.163, 3.412, 6.505], [1.375, 8.033, 5.501], [2.142, 0.681, 19.33], [6.634, 6.483, 10.084], [9.925, 8.387, 11.747], [8.824, 4.387, 7.323], [4.819, 5.614, 11.889], [6.246, 1.905, 12.458], [7.292, 1.156, 8.148], [0.569, 5.702, 11.426], [5.41, 6.345, 6.012], [4.048, 7.082, 9.876], [6.736, 7.254, 5.702], [0.215, 10.228, 10.092], [0.376, 8.959, 7.753], [8.032, 5.595, 8.003], [9.531, 3.603, 8.564], [0.558, 3.048, 8.586], [3.46, 4.846, 8.584], [6.916, 9.828, 6.301], [5.17, 3.129, 12.752], [6.316, 1.416, 10.844], [0.179, 8.973, 6.155], [4.008, 6.889, 5.318], [3.392, 2.081, 8.606], [5.607, 4.732, 5.688], [1.066, 4.121, 11.472], [7.649, 8.38, 6.493], [3.836, 6.4, 8.461], [9.908, 4.815, 6.183], [5.872, 1.86, 6.039], [9.572, 9.888, 11.175], [5.21, 6.528, 7.61], [1.198, 7.815, 9.953], [9.17, 2.164, 11.904], [7.77, 8.082, 8.104], [5.283, 6.879, 10.933], [9.234, 6.773, 9.898], [9.162, 8.438, 5.856], [3.307, 0.58, 7.983], [7.853, 6.776, 9.069], [9.715, 0.609, 12.344], [10.368, 3.233, 12.231], [0.934, 4.253, 6.077], [2.583, 4.087, 12.117], [4.21, 3.451, 8.869], [7.552, 1.032, 9.822], [5.838, 0.759, 13.484], [1.092, 9.237, 9.159], [6.142, 8.337, 16.677], [0.987, 2.714, 5.456], [4.527, 3.46, 10.416], [1.383, 4.032, 7.607], [1.86, 5.415, 5.444], [4.829, 0.07, 7.732], [1.161, 3.303, 10.062], [8.773, 2.028, 10.334], [2.594, 0.757, 6.528], [7.766, 3.491, 6.524], [7.809, 2.46, 12.74], [0.278, 0.039, 5.648], [2.464, 6.873, 5.914], [5.493, 8.226, 11.703], [0.528, 1.597, 7.837], [10.497, 7.124, 10.81], [1.073, 1.298, 6.307], [5.077, 6.333, 20.749], [2.204, 5.932, 14.768], [8.944, 4.524, 20.151], [2.616, 8.056, 23.958], [1.146, 8.059, 22.564], [10.27, 1.31, 18.716], [9.117, 8.067, 22.357], [2.618, 1.054, 23.957], [5.532, 8.158, 19.997], [1.887, 8.266, 18.698], [5.498, 7.725, 15.372], [1.471, 9.807, 24.379], [7.69, 0.877, 18.765], [2.617, 4.552, 23.955], [10.534, 2.805, 22.842], [1.466, 3.166, 17.13], [7.871, 4.558, 23.942], [3.915, 6.305, 24.328], [5.28, 6.307, 22.852], [8.982, 1.199, 20.264], [3.914, 9.805, 24.333], [5.268, 4.319, 18.639], [9.288, 2.018, 16.092], [8.123, 4.016, 18.277], [9.117, 1.057, 22.36], [10.469, 6.348, 20.646], [1.149, 4.555, 22.559], [5.278, 9.806, 22.855], [1.204, 2.678, 19.184], [7.886, 6.182, 20.166], [9.879, 8.058, 18.652], [2.612, 5.471, 19.246], [3.863, 8.06, 22.372], [7.708, 7.824, 16.831], [8.484, -0.169, 14.854], [10.369, 2.755, 20.756], [10.596, 6.248, 16.919], [6.393, 8.058, 22.559], [5.281, 2.806, 22.852], [7.922, 0.752, 16.801], [7.812, 2.852, 20.458], [6.395, 1.055, 22.565], [4.815, 1.418, 18.477], [10.536, 6.307, 22.841], [8.873, 7.856, 20.348], [9.168, 6.31, 24.31], [6.724, 9.804, 24.377], [7.87, 8.058, 23.944], [9.121, 4.558, 22.357], [1.024, 6.464, 18.856], [1.47, 2.807, 24.379], [9.166, 9.809, 24.32], [3.867, 1.053, 22.371], [10.151, 9.846, 20.561], [6.452, 2.803, 18.818], [7.306, 8.942, 20.088], [7.872, 1.055, 23.948], [10.532, 9.809, 22.845], [3.915, 2.802, 24.328], [0.719, 9.846, 18.75], [3.918, 1.154, 20.215], [6.395, 4.558, 22.558], [6.726, 2.81, 24.373], [1.473, 6.304, 24.373], [10.582, 4.428, 18.859], [9.165, 2.808, 24.313], [9.6, 7.94, 16.63], [3.867, 4.552, 22.372], [4.115, 4.618, 20.163], [1.149, 1.058, 22.563], [6.726, 6.308, 24.372], [4.821, 9.872, 20.688], [10.634, 0.702, 14.962], [5.435, 9.053, 13.625], [9.589, 8.414, 14.625], [10.168, 9.875, 16.917], [2.571, -0.401, 15.236], [5.357, 8.103, 18.082], [2.787, 2.953, 20.268], [6.623, 2.199, 16.73], [3.827, -0.503, 15.016], [1.699, 9.598, 14.462], [9.715, 4.046, 16.818], [8.544, 9.133, 14.299], [3.286, 2.942, 15.841], [1.227, 2.759, 14.965], [4.691, 1.234, 16.292], [2.036, 2.947, 15.94], [2.206, 0.34, 16.253], [7.686, 8.734, 13.502], [2.744, 6.719, 14.101], [6.297, -0.505, 16.471], [3.263, 7.508, 13.409], [5.225, 2.727, 20.712]]}, "run_times": ["melt and quench of 2 cells with the learned potential PET-MAD, 64 runs (166 atoms): 3,452 to 7,091 s each on 4 vCPUs (AMD EPYC).", "r²SCAN relaxation in VASP, 126 runs (166 atoms): 1,033 to 8,499 s each on 16 vCPUs (AMD EPYC, Intel Xeon).", "HSE06 single point in VASP, 4 runs (166 atoms): 1,476 to 3,916 s each on 16 vCPUs (AMD EPYC)."]}